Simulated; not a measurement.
{"formula": "La3MgAlS7", "space_group": "P6_3", "property": "point defect", "of": {"defect": "N on S's site", "site": ["S", "2b", "1/3", "2/3", 0.7834]}, "method": {"name": "HSE06 supercell at one k-point, with the atoms held where r²SCAN left them after a search in PBEsol, and corrected for its size", "program": "VASP 6.6.1, with our DFT code for the band gap and the permittivities, and pydefect 0.10.1 for the correction", "known_error": "Only two deep acceptors' levels were checked, which were 0.06 and 0.13 eV deeper than measured; it binds localised holes less deeply than our study in r²SCAN, by up to 2 eV in the widest gaps."}, "notes": ["Only the nearest neighbours are listed, so longer bonds may be left out.", "The remaining notes are on the crystal's structure and ground state.", "The gap in r²SCAN is typically 20 to 30% too narrow, by our tests."], "caution": "Some of these results are doubtful; see the notes after them.", "structure": {"cell": {"a": 10.251, "c": 6.116}, "sites": [["La", "6c", 0.1396, 0.376, 0], ["Mg", "2a", 0, 0, 0.2909], ["Al", "2b", "1/3", "2/3", 0.4201], ["S", "2b", "1/3", "2/3", 0.7834], ["S", "6c", 0.0886, 0.234, 0.5473], ["S", "6c", 0.1031, 0.5833, 0.2743]], "relaxed_in": "r²SCAN", "starting_structure": "a calculated one from the Materials Project"}, "values": {"host_band_gap_eV": 3.37, "stable_charges": [0, -1], "further_charges_may_be_stable": true, "transition_levels": [{"charges": "0/-1", "above_valence_band_eV": null, "below_conduction_band_eV": null}]}, "ground_state": {"method": "r²SCAN", "program": "our DFT code", "energy_above_hull_meV_per_atom": 0, "magnetic_order": "none"}, "notes_on_the_results": {"notes": ["Charges from +3 to −1 were calculated, in a supercell of 48 atoms whose images lie 10.3 Å apart. There, at one mean-value k-point, away from Γ, VASP relaxed 21 defect structures with PBEsol, and then, with r²SCAN, the best at each charge that the defect held. A relaxation stops, often at its first step in the second functional, once it is predicted to gain under 4 meV more in the first or 8 meV in the second, and that gain is counted. One that runs out of steps may have up to 50 meV left. The size correction (after Kumagai and Oba) uses a static permittivity of 15.4 to 20.0 by axis. Of three sites it is on the one that is lowest at a charge of −1, by 0.07 and 0.90 eV in PBEsol. Its other charges were started only there, and on another site its levels may differ.", "VASP then ran HSE06 on three of the defect's structures and on the perfect cell, with the atoms held. Those are the states that were stable in r²SCAN or might become so, and the hybrid hasn't tested any other charge. The valence-band top is the perfect cell's highest level, moved by r²SCAN's step from its k-point to the true top, and the gap of 3.4 eV is HSE06's by our DFT code.", "As the Fermi level rises through the gap, the defect's charge goes from 0 to −1. (0/−1) isn't settled: at a charge of 0, the study in r²SCAN, with self-interaction taken out, traps its hole, and the hybrid binds it less than that study does, and by under 0.6 eV if at all, on a structure from that study. It isn't known whether the defect can turn positive.", "Counting from the valence-band top, the study from r²SCAN's energies, in the same gap, has (0/−1) at 0.40 eV. That study's energy at a charge of 0 isn't plain r²SCAN's, whose self-interaction tends to spread a carrier. The trapped hole's energy is taken from its orbital, as calculated in the same structure without that carrier.", "At a charge of −1, it has 1 Al at 1.86 Å and 3 La at 2.51 to 2.57 Å, where S had 1 Al at 2.22 Å and 3 La at 2.94 Å.", "With self-interaction taken out, the study in r²SCAN traps a hole 0.40 eV from the valence-band top, at a charge of 0. Methods can differ by half an eV or more on such a carrier, even on one structure.", "Much of the conduction-band bottom lies on La, whose 4f levels r²SCAN misplaces, so the defect's levels are less sure than usual.", "These further numbers aren't settled. A state at a charge of 0 isn't counted, since a carrier is bound less than in r²SCAN with its self-interaction taken out. If it is counted, then by HSE06's own states, at 0 and −1, (0/−1) lies 0.18 eV above the valence-band top.", "No starting structure put a second hole into the first one's distortion, so a state with two may lie lower than any here, which would deepen its level or add one.", "HSE06 often makes so wide a gap too narrow, by a few tenths of an eV or, in the widest, by over 2 eV, so levels may lie further from one edge or both than is given, and one just inside the true gap may be missed."]}, "run_times": {"this_property": ["Our DFT code, r²SCAN single point (24 atoms, 36 k-points): 25 s on 4 vCPUs (Intel Xeon).", "Our DFT code, HSE06 single point with band energies (24 atoms, 36 k-points, bands at 1 k-point): 2.5 min on 32 vCPUs (Intel Xeon).", "Our DFT code, r²SCAN single point with band energies (24 atoms, 45 k-points, bands at 4 k-points): 27 s on 4 vCPUs (Intel Xeon).", "Our DFT code, r²SCAN DFPT Γ-point phonons, permittivity and Born charges with their ground state (24 atoms, 36 k-points, further k-points of its own for the field's response): 2.2 min on 16 vCPUs (AMD EPYC).", "pydefect, finite-size charge corrections, 32 runs: 1 to 3 s each on 4 vCPUs, summing to 68 s.", "Its runs, timed or not, include those on the perfect crystal, and the semilocal search for the defect's structures."]}}